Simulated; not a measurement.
{"formula": "Ca5Ga6O14", "space_group": "Cmc2_1", "property": "piezoelectric response", "method": {"name": "r²SCAN, from the Berry phases and stresses of strained cells, the Born charges and the vibrations at Γ, at 0 K", "program": "dft", "known_error": "In our tests of r²SCAN on three crystals like wurtzite, d₃₃ was 2 to 20% from the measured one, and a soft crystal's coefficients, or those whose electrons' and atoms' parts largely cancel, can be much further off."}, "notes": ["The coefficients are the independent ones of one domain, in Voigt's notation, with x along a and y in the plane of a and b. e is for a held strain, and d for a free crystal.", "The remaining notes are on the crystal's structure and ground state.", "The gap in r²SCAN is typically 20 to 30% too narrow, by our tests."], "caution": "Some of these results are doubtful; see the notes after them.", "structure": {"cell": {"a": 11.491, "b": 11.268, "c": 10.472}, "sites": [["Ca", "4a", 0, 0.0269, 0], ["Ca", "8b", 0.1427, 0.3161, 0.0453], ["Ca", "8b", 0.1586, 0.3998, 0.4974], ["Ga", "4a", 0, 0.1996, 0.3049], ["Ga", "4a", 0, 0.4997, 0.2799], ["Ga", "8b", 0.1437, 0.1453, 0.7371], ["Ga", "8b", 0.244, 0.097, 0.2688], ["O", "4a", 0, 0.1129, 0.6724], ["O", "4a", 0, 0.2005, 0.1314], ["O", "4a", 0, 0.3534, 0.3672], ["O", "4a", 0, 0.4883, 0.1082], ["O", "8b", 0.1253, 0.1245, 0.3795], ["O", "8b", 0.1263, 0.4342, 0.8665], ["O", "8b", 0.1608, 0.1494, 0.9097], ["O", "8b", 0.2138, 0.2781, 0.6626], ["O", "8b", 0.2345, 0.028, 0.654]], "relaxed_in": "r²SCAN", "starting_structure": "a calculated one from the Materials Project"}, "values": {"largest_longitudinal_e_C_per_m2": 0.11, "largest_longitudinal_d_pC_per_N": 1.1, "largest_shear_d_pC_per_N": 2.2, "size_of_hydrostatic_d_pC_per_N": 0.2, "largest_longitudinal_g_mV_m_per_N": 12.2, "largest_thickness_coupling_k2_percent": 0.1, "largest_shear_thickness_coupling_k2_percent": 0.2, "largest_clamped_film_e31f_C_per_m2": 0.13, "largest_harvesting_figure_GPa": 0.2, "e_C_per_m2": {"e15": -0.03, "e24": -0.1, "e31": 0.11, "e32": -0.09, "e33": 0.03}, "d_pC_per_N": {"d15": -1.1, "d24": -2.2, "d31": 0.9, "d32": -0.8, "d33": 0.1}, "elastic_constants_GPa": {"C11": 180, "C12": 71.9, "C13": 69.5, "C22": 187, "C23": 62.4, "C33": 181, "C44": 47.8, "C55": 24.5, "C66": 30.9}}, "ground_state": {"method": "r²SCAN", "program": "dft", "energy_above_hull_meV_per_atom": 2, "magnetic_order": "none"}, "notes_on_the_results": {"notes": ["The longitudinal e is largest in size along (x, y, z) = (0.00, 0.84, 0.55), at −0.11 C/m². Of that, +0.08 comes from the electrons with the atoms held, and −0.19 from the atoms' shifts, to which the vibration at 579 cm⁻¹ (89% O and 10% Ga, by kinetic energy) gives −0.14.", "A plate's most nearly longitudinal thickness vibration has a coupling k² of up to 0.1%, with the plate's normal along (x, y, z) = (0.00, 0.81, 0.59). Along it, the static permittivity with the cell held is 10.4, and the stiffness against stretching is 173 GPa. A shear thickness vibration's k² is up to 0.2%, with the normal along b.", "In a film that its substrate holds in the plane, the transverse coefficient e₃₁,f, which is the charge on its faces for a stretch in the plane, is up to 0.13 C/m² in size, with the film's normal along (x, y, z) = (0.00, 0.87, 0.49). The harvesting figure e₃₁,f²/ε is up to 0.2 GPa, with the normal along (x, y, z) = (0.00, 0.53, 0.85), where the film's relative permittivity is 8.9.", "In size, the largest longitudinal d is 1.1 pC/N, along (x, y, z) = (0.00, 0.82, 0.57). The largest voltage coefficient g of a plate with electrodes on its faces, which is d over the free crystal's permittivity, both along its normal, is 12.2 mV m/N, along (x, y, z) = (0.00, 0.79, 0.61). The largest shear coefficient of any cut is 2.2 pC/N in size, with the field along b, and the shear in a plane that contains the field. The hydrostatic coefficient, which is the polarisation that an equal pressure on all sides gives, is 0.2 pC/N in size. For a field along the polar axis, in whichever sense gives the larger result, the least of the three principal strain coefficients is −0.8 pC/N. That is no further from zero than its error of 0.8 pC/N, so its sign isn't settled."]}, "run_times": {"this_property": ["r²SCAN DFPT Γ-point phonons, permittivity and Born charges with their ground state (50 atoms, 16 k-points, 128-point k-mesh for the field's response in a reduced basis): 2.0 h on 16 vCPUs (Intel Xeon).", "r²SCAN single point with Berry-phase polarisation, 7 runs (50 atoms, 3×3×3 k-mesh): 97 s to 3.9 min each on 16 vCPUs, summing to 19 min.", "Together these used 38 vCPU-hours."]}}